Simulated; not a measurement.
{"formula": "Ne", "space_group": "Fm-3m", "property": "effective masses", "method": {"name": "r²SCAN+rVV10 without spin–orbit coupling or phonons, as the bare bands' conductivity masses, averaged over each edge's carriers at 300 K", "program": "The DFT code and BoltzTraP2 26.3.1"}, "notes": ["The distance to the next band is the least at one k-point, among the states within 0.1 eV of the edge.", "Spin–orbit coupling splits a degenerate valence top, and in our tests on nine cubic crystals made the holes' density-of-states mass 1.8 times lighter.", "The remaining notes are on the crystal's structure and ground state.", "In a crystal of molecules, the gap in r²SCAN+rVV10 was typically 35 to 45% narrower than by G₀W₀ in our tests."], "caution": "Some of these results are doubtful; see the notes after them.", "values": {"electron_mass_mₑ": 0.75, "electron_density_of_states_mass_mₑ": 0.75, "effective_density_of_conduction_states_at_300_K_per_cm3": 1.6e+19, "conduction_bottom_at": "Γ", "distance_to_the_next_conduction_band_eV": "over 5", "hole_mass_mₑ": 11, "hole_density_of_states_mass_mₑ": 34, "effective_density_of_valence_states_at_300_K_per_cm3": 5.1e+21, "valence_top_at": "Γ", "distance_to_the_next_valence_band_eV": 0.0}, "measured": ["Measured on Ne (solid, Fm-3m): electron mass 0.5 m_e (from Wannier series of methyl iodide impurity, impurity absorption spectra).", "Measured on Ne (solid, Fm-3m): electron mass 0.5 m_e (from Wannier series of CH3I impurity, impurity exciton spectra)."], "structure": {"cell": {"a": 4.025}, "sites": [["Ne", "4a", 0, 0, 0]], "relaxed_in": "r²SCAN+rVV10", "starting_structure": "a measured one from the Crystallography Open Database"}, "ground_state": {"method": "r²SCAN+rVV10", "program": "dft", "energy_above_hull_meV_per_atom": 0, "magnetic_order": "none"}, "notes_on_the_results": {"notes": ["Electrons, whose edge lies at Γ: 0.75 mₑ in all directions. Their density-of-states mass, with all bands and valleys, is 0.75 mₑ. At the edge's own wavevector, the next band lies 21.44 eV higher. Among the states within 0.1 eV of the edge, that vertical distance falls to about 20.32 eV.", "Three bands meet at the valence top, to within 5 meV.", "The interpolation failed our checks on a uniform k-mesh of 3,375 points, so these masses are from one of 64,000, with any finer points near the band edges.", "A check of the slopes at some points suggests that the interpolation makes the holes about 10% too heavy.", "The remaining notes are on the crystal's structure and ground state.", "Its volume ends 26% smaller and its cell's a ends 10% shorter than in the measured structure from which it began. The calculation leaves out thermal and zero-point expansion."], "on_the_method": {"known_error": "We have no test on crystals of molecules or on bands as narrow as its holes', whose masses depend strongly on the functional, and whose real carriers often hop as small polarons."}}, "run_times": {"this_property": ["r²SCAN+rVV10 single point with band energies, 23 runs (1 atom, 8×8×8 k-mesh): from 3 s (bands at 24 k-points) to 11 s (bands at 2,931 k-points) on 4 vCPUs (AMD EPYC), summing to 1.8 min.", "BoltzTraP2, band interpolation and Boltzmann transport, 2 runs (1 atom, 4 bands): 18 s (320 irreducible k-points) and 69 s (816 irreducible k-points) on 4 vCPUs (AMD EPYC).", "BoltzTraP2, band interpolation and Boltzmann transport, 2 runs (1 atom, 4 bands): 9.5 min (2,343 irreducible k-points) and 54 min (6,430 irreducible k-points) on 32 vCPUs (AMD EPYC).", "Together these used 34 vCPU-hours."]}}